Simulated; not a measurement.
{"formula": "K2Ca2NpO6", "space_group": "C2/m", "property": "orbital make-up of the electronic states", "method": {"name": "r²SCAN+U (U = 1 eV on Np), with Löwdin's projections of the states", "program": "dft", "known_error": "We haven't tested it with a U on an f shell, and without a U another choice of orbitals often changes a share by 10 to 60% of itself, and typically moves a centre by 0.1 eV, or by 0.3 for an early metal's d and 0.7 for a metal's p."}, "notes": ["The DFT code projects the states on free atoms' orbitals, made orthogonal by Löwdin's method, and our own script averages over energy, so counts and shares are approximate.", "A shell's centre is the mean energy of the middle 80% of its filled states, over all its element's atoms, and its marks are the means around their 10% and 90% points. Its count includes its share of the bonds, so a formally empty shell has one too.", "What a shell has below the lowest energy that is counted, as in the 2s bands of N, O and F, is left out, so its count can be short.", "Energies are from the valence-band top, and states are counted down to −12 eV, or −17 for K 3p. A shell may have gaps between its marks, so its centre is a mean and needn't be a level. Weight in a distant band can pull a mark far out, and the centre too.", "The U lowers the filled states of the shell that it acts on and raises the empty ones, so these figures depend on its size.", "In reality the 5f states of Np are much changed by spin–orbit coupling and by correlation, which are left out, so their figures are only a rough guide.", "The shares of the highest filled and the lowest empty state are means over any states that are degenerate with them. Those within 0.3 eV can differ, since a flatter band nearby can outweigh that state.", "The rest of the states lies in shells that aren't named, such as most elements' outer s, or in no orbital, as between the atoms. Most metals' empty p shells aren't projected on, so their neighbours' counts and shares take in part of that weight.", "The empty d shell of Ca is projected on for the shares, and not for the counts.", "The d shells of Ca and Np are wide enough to take in part of the neighbours' states, so their weight in the filled states can be too high.", "The remaining notes are on the crystal's structure and ground state.", "The ground state's moments on neptunium are the spins alone, without the orbital moments that spin–orbit coupling brings. The real moments on neptunium, and their order, may be quite different, or they may vanish.", "With spin–orbit coupling a gap in r²SCAN+U is usually too narrow, so it needn't be nearer the real one than the gap without.", "r²SCAN+U can choose the wrong magnetic order, or give one to a crystal that really has none."], "caution": "The crystal's structure or ground state is in some doubt; see the notes after the results.", "values": {"filled_shells": {"K 3p": {"electrons_per_atom": 6.0, "centre_eV": -12.29, "lower_mark_eV": -12.6, "upper_mark_eV": -12.1}, "Np 6d": {"electrons_per_atom": 1.7, "centre_eV": -2.73, "lower_mark_eV": -3.1, "upper_mark_eV": -2.2}, "Np 5f": {"electrons_per_atom": 3.5, "centre_eV": -1.08, "lower_mark_eV": -2.1, "upper_mark_eV": 0.0}, "O 2p": {"electrons_per_atom": 4.9, "centre_eV": -1.6, "lower_mark_eV": -2.8, "upper_mark_eV": -0.4}}, "shares_within_0.3_eV_of_the_valence_band_top_percent": {"Np 5f": 55, "O 2p": 39, "Ca 3d": 2, "the rest": 5}, "shares_within_0.3_eV_of_the_conduction_band_bottom_percent": {"Np 5f": 85, "O 2p": 11, "Ca 3d": 2, "the rest": 2}, "shares_of_the_highest_filled_state_percent": {"Np 5f": 94, "O 2p": 5, "the rest": 1}, "shares_of_the_lowest_empty_state_percent": {"Np 5f": 85, "O 2p": 9, "Ca 3d": 3, "the rest": 4}, "other_spins_edge_below_the_valence_band_top_eV": 0.15, "other_spins_edge_above_the_conduction_band_bottom_eV": 0.12, "top_and_bottom_have_opposite_spins": false}, "structure": {"cell": {"a": 5.996, "b": 10.153, "c": 6.561, "beta": 108.52}, "sites": [["K", "4g", 0, 0.1748, 0], ["Ca", "4h", 0, 0.3362, 0.5], ["Np", "2c", 0, 0, 0.5], ["O", "4i", 0.2282, 0, 0.3212], ["O", "8j", 0.2063, 0.1525, 0.6774]], "relaxed_in": "r²SCAN+U (U = 1 eV on Np)", "starting_structure": "a calculated one from the Alexandria database"}, "ground_state": {"method": "r²SCAN+U", "program": "dft", "energy_above_hull_meV_per_atom": 22, "magnetic_order": "ferromagnetic", "kind_of_order_is_decided_in_this_method": false}, "notes_on_the_results": {"notes": ["The highest energy at which K 3p holds most of the states is −12.09 eV, and the next band begins 8.80 eV above that.", "The remaining notes are on the crystal's structure and ground state.", "The magnetic order is undecided, since the lowest states are too close to rank with confidence.", "The electrons with a U may settle in several states, and this is the lowest that a search found in this cell."]}, "run_times": {"this_property": ["r²SCAN+U single point with density of states, 2 runs (11 atoms, 100 k-points, 1,089-point k-mesh for the density of states, spin-polarised): 24 to 80 s each on 16 vCPUs.", "Of these, the runs added for the analysis of the shells (methods run: r²SCAN+U) used 21 vCPU-minutes.", "Of these, the runs added for the analysis of the band edges (methods run: r²SCAN+U) used 6.4 vCPU-minutes.", "A calculation may also rest on runs that weren't added for it."]}}